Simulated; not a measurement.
{"formula": "BaPbO3", "space_group": "Imma", "property": "Seebeck coefficient against doping and temperature", "of": {"carriers": "holes"}, "method": {"name": "Boltzmann equation at a constant relaxation time, on r²SCAN's bands with spin–orbit coupling", "program": "The DFT code and BoltzTraP2 26.3.1", "known_error": "In our tests on 18 doped crystals with gaps under 1 eV in r²SCAN, it missed 76 measured coefficients by 24 μV/K in the median, and nine in ten by under 100."}, "notes": ["BoltzTraP2 interpolated the bands from 316 k-points that symmetry leaves distinct, and misses further points near the edges by about 2 meV.", "The undoped values hang on the gap, and the coefficient above all on the assumption that electrons and holes have the same relaxation time.", "Each mass is that of one parabolic band with as many holes and the same conductivity or Seebeck coefficient. Those are of the holes alone, and count the undoped crystal's own among them.", "The values without an axis are for grains of all orientations side by side.", "While one sign of carrier conducts, the coefficient depends on how the relaxation time changes with energy, and not on its length. The second set of values has scattering in proportion to the density of states, which in doped crystals missed measurements by more, nearly always falling short, and sometimes had the wrong sign.", "Doping only moves the Fermi level in the static crystal's bands, which is crude at 10²¹ per cm³. Phonon drag and polarons are left out, and whether the crystal can be so doped or so heated isn't calculated."], "caution": "Some of these results are doubtful; see the notes after them.", "structure": {"cell": {"a": 6.047, "b": 8.537, "c": 6.118}, "sites": [["Ba", "4e", 0, 0.25, 0.4953], ["Pb", "4a", 0, 0, 0], ["O", "4e", 0, 0.25, 0.9352], ["O", "8g", 0.25, 0.036, 0.25]], "relaxed_in": "r²SCAN", "starting_structure": "a measured one from the Crystallography Open Database"}, "values": {"net_doping_per_cm3": [1e+18, 1e+19, 1e+20, 1e+21], "seebeck_coefficient_microvolt_per_K": {"300 K": [558, 420, 232, 102], "600 K": [-26, 166, 334, 170], "900 K": [-61, -32, 215, 209]}, "seebeck_coefficient_with_scattering_by_density_of_states_microvolt_per_K": {"300 K": [139, 343, 160, 28], "600 K": [-268, -266, 125, 83], "900 K": [-205, -211, -215, 75]}, "seebeck_coefficient_by_axis_microvolt_per_K": {"a": {"300 K": [568, 409, 219, 85], "600 K": [40, 222, 314, 148], "900 K": [-28, 3, 229, 188]}, "b": {"300 K": [529, 631, 419, 156], "600 K": [-108, 87, 406, 215], "900 K": [-92, -65, 209, 240]}, "c": {"300 K": [542, 408, 220, 94], "600 K": [-54, 132, 326, 171], "900 K": [-76, -50, 199, 214]}}, "conductivity_over_relaxation_time_1e18_per_ohm_m_s": {"300 K": [0.037, 0.34, 3.3, 26], "600 K": [0.59, 0.59, 2.5, 22], "900 K": [2.6, 2.5, 2.8, 17]}, "conductivity_over_relaxation_time_by_axis_1e18_per_ohm_m_s": {"a": {"300 K": [0.069, 0.65, 6.1, 41], "600 K": [0.78, 0.85, 4.1, 32], "900 K": [3.1, 3.1, 3.9, 24]}, "b": {"300 K": [0.0066, 0.053, 0.66, 16], "600 K": [0.42, 0.37, 1.3, 15], "900 K": [2.1, 2.0, 2.0, 13]}, "c": {"300 K": [0.035, 0.33, 3.1, 21], "600 K": [0.57, 0.54, 2.2, 18], "900 K": [2.5, 2.3, 2.5, 15]}}, "undoped_seebeck_coefficient_microvolt_per_K": {"300 K": -44, "600 K": -47, "900 K": -64}, "undoped_seebeck_coefficient_with_scattering_by_density_of_states_microvolt_per_K": {"300 K": -446, "600 K": -266, "900 K": -205}, "undoped_seebeck_coefficient_by_axis_microvolt_per_K": {"a": {"300 K": 112, "600 K": 17, "900 K": -31}, "b": {"300 K": -400, "600 K": -126, "900 K": -94}, "c": {"300 K": -72, "600 K": -73, "900 K": -79}}, "undoped_conductivity_over_relaxation_time_1e18_per_ohm_m_s": {"300 K": 0.016, "600 K": 0.6, "900 K": 2.6}, "undoped_conductivity_over_relaxation_time_by_axis_1e18_per_ohm_m_s": {"a": {"300 K": 0.023, "600 K": 0.78, "900 K": 3.2}, "b": {"300 K": 0.0086, "600 K": 0.44, "900 K": 2.1}, "c": {"300 K": 0.016, "600 K": 0.58, "900 K": 2.5}}, "undoped_carriers_of_each_sign_per_cm3": {"300 K": 1.7e+17, "600 K": 7.4e+18, "900 K": 3.4e+19}, "fermi_level_below_the_valence_band_top_eV": {"300 K": [-0.12, -0.06, 0.01, 0.11], "600 K": [-0.2, -0.17, -0.07, 0.07], "900 K": [-0.26, -0.25, -0.17, 0.02]}, "conductivity_mass_in_electron_masses": {"300 K": [0.82, 0.83, 0.86, 1.1], "600 K": [1.1, 1.1, 1.1, 1.3], "900 K": [1.5, 1.5, 1.5, 1.6]}, "seebeck_mass_in_electron_masses": {"300 K": [2.6, 2.6, 2.7, 3.7], "600 K": [3.3, 3.3, 3.4, 3.7], "900 K": [3.5, 3.5, 3.5, 3.5]}, "highest_power_factor_over_relaxation_time_1e10_W_per_m_K2_s": {"300 K": 27, "600 K": 63, "900 K": 76}, "doping_at_that_power_factor_per_cm3": {"300 K": 1e+21, "600 K": 1e+21, "900 K": 1e+21}, "seebeck_coefficient_at_that_power_factor_microvolt_per_K": {"300 K": 102, "600 K": 170, "900 K": 209}, "gap_of_these_bands_eV": 0.27}, "ground_state": {"method": "r²SCAN", "program": "dft", "energy_above_hull_meV_per_atom": 0, "magnetic_order": "none"}, "notes_on_the_results": {"notes": ["The undoped crystal's own electrons and holes change the coefficient by 10 μV/K or more up to 10¹⁸ per cm³ at 300 K, up to 10²⁰ at 600 K and up to 10²⁰ at 900 K, and the second set's often at heavier doping and lower temperature too. Those values, of which some even have their sign reversed, hang on the gap, and on giving electrons and holes the same relaxation time. r²SCAN usually makes a gap too narrow. HSE06 gives these bands a gap of 0.49 eV.", "The bands have a gap of 0.27 eV, against a gap of 0.29 eV without spin–orbit coupling.", "Within 0.3 eV of their top, the valence bands have maxima at Γ (one valley), at Γ (one valley, 0.10 eV lower), at the zone-boundary point k = (0.5, 0, 0.5) (2 valleys, 0.13 eV lower) and at the zone-boundary point k = (0, 1, 0) (one valley, 0.23 eV lower). Here k is in the reciprocal axes of the conventional cell. Valleys with a barrier of under 15 meV between them count as one.", "The highest power factor is sought among the dopings of 10¹⁷ to 10²¹ per cm³ that give the coefficient the carriers' own sign, and leave the Fermi level within 0.5 eV of the gap. At 300, 600 and 900 K it is still rising at one of those limits.", "The remaining notes are on the crystal's structure and ground state.", "In r²SCAN, a gap as narrow as this crystal's is often half the real one, or less."]}, "run_times": {"this_property": ["r²SCAN+SOC single point with band energies, 3 runs (10 atoms, 5×5×5 k-mesh): from 12 s (bands at 46 k-points) to 23 s (bands at 155 k-points) on 16 vCPUs (AMD EPYC), summing to 57 s.", "BoltzTraP2, band interpolation and Boltzmann transport (10 atoms, 11 bands, 316 irreducible k-points): 6 s on 4 vCPUs (Intel Xeon).", "BoltzTraP2, band interpolation and search for valleys (10 atoms, 11 bands, 316 irreducible k-points): 3 s on 4 vCPUs (Intel Xeon).", "Together these used 16 vCPU-minutes."]}}